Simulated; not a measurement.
{"film": "PtSi", "face": "PtSi(011)", "precursor": "Pt(MeCp)(CH3)3", "co_reactants": ["SiHCl3", "H2"], "abbreviations": {"MeCpH": "1-methylcyclopentadiene, C6H8", "MeCp": "methylcyclopentadienyl, C6H7"}, "about": "A calculated cycle of thermal atomic layer deposition (ALD), in growth on one face of the film itself, so it says nothing of nucleation on another material. Its values are calculated, and use a measurement only where they say so. The precursor and the process may never have been tried, and volatility wasn't calculated. * marks an adsorbed species, (g) a gas and (s) a solid. Formulas show which atoms are joined, and no multiple bonds.", "caveat": "In rev-vdW-DF2's tests of this slab with Cl, CO and an adatom, a finer k-mesh than the energies' moved an energy of adsorption by up to 0.02 eV (1.4%), and more held layers by 0.11 eV (9.7%), where the percentages are of those energies' mean size.", "series": ["Thermal ALD on PtSi(011) with SiHCl3 and then H2, in which the metal's precursor changes", "Thermal ALD on PtSi(011) from Pt(MeCp)(CH3)3, in which the co-reactant changes", "Thermal ALD from Pt(MeCp)(CH3)3 and SiHCl3 and then H2, in which the film or its face changes"], "conditions": "Pt(MeCp)(CH3)3 at 10 Pa for 2 s, then SiHCl3 at 100 Pa for 10 s, then H2 at 100 Pa for 10 s, each followed by 5 s in vacuum.", "method": {"slab": "The slab was cut from the crystal at rev-vdW-DF2's lattice (a = 5.657, b = 3.626, c = 5.967 Å), and is 8.2 Å thick, with its lowest 50% of atoms held and Si outermost. In rev-vdW-DF2 it had the lowest surface energy of 37 endings of 9 low-index faces that aren't polar, each in its smallest cell, at chemical potentials midway between those of the film's equilibria with its two neighbouring solids.", "dft": "Plane-wave PAW DFT in our DFT code. Each adsorbed fragment and each step was calculated alone on a slab about 11 to 14 Å wide. Learned potentials proposed poses and paths, and rev-vdW-DF2 gave the structures and the adsorbates' harmonic vibrations. r²SCAN+rVV10, optB88-vdW and RPBE are single points on those. optB88-vdW is close kin to rev-vdW-DF2, so their agreement shows little. RPBE has no dispersion, and can leave a molecule unbound on those structures, which acts as a false barrier to its landing, so its kinetics means little for bulky precursors.", "network": "The steps were listed by rule: the loss of each ligand, the scissions of small fragments, chosen transfers of H and of ligands, and the ways to volatile products. A step outside that list may be faster. A metal complex or silane that any of our cycles doses is taken only in the pose in which it lands, even where a step makes it on the face. Some have a form that is lower by 0.2 to about 2 eV, so such a step can be far too slow. A larger ligand breaks down only by the one or two routes that a rough search with the learned potential PET-MAD found easiest, and takes H in one order. That choice matters: for one Ru precursor, adding other cycles' carbon fragments cut the growth 7 to 600 times, and the precursor's own deposition thousands of times.", "rates": "Harmonic transition-state theory, on the adsorbates' own modes less a saddle's lowest, with those under 50 cm⁻¹ raised to that, and ideal gases with their full entropy. There's no tunnelling, and equivalent paths count once. Diffusion and a molecule's landing in its adsorbed state are assumed to have no barrier. An atom joins or leaves a solid, with no barrier, as a bare adatom. On a flat face a lone one usually lies well above the solid, so the last ligand may leave more easily at a real step or island. A metal atom can also do so with one of the face's O, as at a kink, and in a further run with one halogen. Either can give etching, which may or may not be real. Where DFT's layers of a compound film's own elements, or of Al or Zn, gather into islands, atoms also pass straight between those and the solids, which can speed etching as well as growth, though a step's values are a lone adatom's. Other atoms first have to leave theirs.", "simulation": "Our own mean-field rate equations, with 15 sites a nm² and nothing fitted to measurements, ran from the clean face for up to 100 cycles. Residues can go on building up for thousands, so even a growth that isn't marked as still changing may later fall, or stop. By-products never return, one with a metal, Si or B but no C or H leaves no faster than its vapour pressure in that functional allows (where it isn't also a reactant, and the calculated solids and 100 Pa of O2 can make it up; RPBE's is often many powers of ten above the others', and can give false etching), and the face keeps its structure. In a cycle, residues stay on top and block the face, and a solid that their chemical potentials favour is only noted. The precursor was also run by itself, on the steps that all its cycles on this face share, and once more with its metal's carbides, nitrides, oxides and phosphides free to grow and one atomic layer of the film within reach. Any carbon of its own can also become graphite, with no barrier, in a third such run, and in no other. In those three its own O, and its N except on a nitride, are crowded as its other fragments are. No other solid has a surface of its own, so the model can miss the growth of an oxide that ends a real window. The cycles ended sooner only where they repeated exactly, or were very slow to integrate. Any others are marked as still changing if their deposit varied by over 5% plus 0.005 atoms a nm² in the last 30, unless they swing. A swing's mean can depend on the time steps. The metal and each calculated compound of the film's two elements can grow, with no barrier to nucleation or to mixing, though a bare metal atom reaches a compound only through its pure solid, and one atomic layer of the earlier film can react in each cycle, or in the whole of a reactant's run by itself. Many windows rest on that depth. Pt2Si3 is left out, as it's unstable to PtSi and Si at 300 °C in all four functionals. Si or B that nothing takes up stays adsorbed, so its dose limits itself by assumption. Bare foreign adatoms that are under 1e-20 a site name no solid, unless the face also holds islands of them, or bare carbon chains. A gas whose solids weren't calculated is assumed to have another halide's vapour pressure: PtCl2 takes PtI2's. In rev-vdW-DF2 at 300 °C, 37 pairs of one metal's like chlorides, bromides and iodides, of which at least one was under 100 Pa, differed by a mean 0.8 powers of ten (6% of the free energy of vaporisation), and Mo's and Rh's fluorides by up to 4.", "crowding": "A fragment's binding weakens as in DFT's layers of it, or of one with the same two or more atoms other than H, and steeply beyond the densest, which a small cell can make too sharp for a large ligand. Any other, and NH3, is raised by the layer's spreading pressure times its van der Waals footprint, and if it's volatile by at most its binding. Any attraction in DFT's layers is left out, unless single atoms gather into islands. A gas with a calculated vapour pressure counts as volatile above 1e-4 Pa, a sharp switch that can itself start or stop the growth. Only this cycle's own layers lend their curves, so another cycle on this face may crowd the same fragment differently. A molecule that may lie on top of the layer takes almost no room, so one that evaporates slowly can pile up past a layer. A metal complex's saddle is raised as its reactants are, and any other by the mean of its two sides. There are no hydrogen bonds between unlike species, so NH3 and H2O are hindered too much. In 5678 of our rev-vdW-DF2 calculations of a fragment or a saddle in a layer of another, made after this rule was chosen, the mean rise was 0.52 eV, and 0.80 eV by this rule, whose mean error was 0.50 eV (77% of the rises' mean size). 40% of those layers were of O, CO, Cl or F, and 75% on pure metals. A full layer can jam, since a step's products need their whole size in it, which can give a false lack of growth. Growth can be very sensitive to those sizes: making one residue 7% smaller cut one cycle's a hundredfold, and giving fragments that differ only in H their own sizes, in place of one, moved some onsets by over 200 K, in several functionals alike. The model also assumes that H crowds only H, that bare metal atoms crowd only each other, that a co-reactant's own O, N, halogen, Si, B, Al or Zn species crowd only each other (but for O beside a halide or oxide precursor), and that all the rest crowd each other. In DFT's layers those groups do crowd each other. The assumption stands in for a real layer's defects and for reactions on top of it, so the groups' amounts can add up to more than a real face holds. One further run has a single group. Where a layer was calculated in two cells, and its lone fragment binds more strongly in the wider one than in the narrower, that gain is left out, as is any smaller repulsion."}, "checks_against_measurements": ["This model missed our pass mark against published processes (70% of each outcome right, and temperatures within 50 K, better than guessing their median and 75% in order). So did an earlier version, whose cases guided its changes. It ran at its own doses, on flat faces, and is fitted to no case, but wasn't built blind to any. Growth counted, self-limited or not, at any temperature that the paper tried, unless one foreign solid stayed favoured. The figures are rev-vdW-DF2's. Its new cases are too few for a pass. Of 6 processes that grew the metal, it grew it in 3, but all of those are just old cases with one more dose. In 6 that grew an oxide or a nitride, it grew no metal, but nothing else either. For 7 precursors, its temperatures of decomposition were a mean 219 K from the published ones (42% of the absolute temperature; +162 K with its sign), or 120 K (23%; +40 K) if their carbon can become graphite, against 85 K for guessing their median. Many of the published ones are only upper bounds, and one is disputed. On the old cases, which are no test of the changes, it grew the metal in 19 of the 24 that did (RPBE in 4, and rev-vdW-DF2 in 2 if every adsorbate crowds every other), and wrongly in 3 of the 11 that didn't. It was off by 78 K (16%; +58 K) in 18 lowest reported temperatures of growth, against 47 K for guessing, and by 267 K (50%; +255 K) in 8 of decomposition, or 126 K (24%; +37 K) with graphite, against 86 K. Temperatures outside 50 to 650 °C count as those ends, and without graphite 9 of the 15 precursors didn't decompose below 650 °C. Most of the processes that grew the metal burn the ligands of Ru, Rh or Ir, and none confirms the model's growth from a chloride, or of a silicide or an aluminide.", "Against the tabulated enthalpies of 26 whole reactions of 12 precursors (halides, carbonyls and RuO₄), for each molecule of precursor, the mean absolute error was 1.57 eV (47% of the mean size) in rev-vdW-DF2, 1.59 (47%) in r²SCAN+rVV10, 1.94 (57%) in optB88-vdW and 1.76 (52%) in RPBE. Every one was too far uphill in every method, so the methods' spread doesn't show this error. VASP repeated three of them in all but RPBE, and was a further 0.05 to 0.36 eV uphill (2% to 13% of the error). In rev-vdW-DF2, 93 differences between them of over 0.3 eV (5.1 on average) were 15% off, and 95% had the right sign. So rev-vdW-DF2 missed our pass mark (0.5 eV and 15%). For 3 that burn two precursors' ligands, the mean absolute error was 5.53 eV (8.9% of the mean size) in rev-vdW-DF2, 4.46 (7.1%) in r²SCAN+rVV10, 5.67 (9.1%) in optB88-vdW and 4.88 (7.8%) in RPBE. So rev-vdW-DF2 missed our pass mark (the same).", "Against 15 barriers of small molecules on Ru, Rh, Ir and NiAl, derived from measurements (three are those of functionals that match molecular beams, one of them RPBE), the mean absolute error was 0.41 eV (46% of the mean size) in rev-vdW-DF2, 0.50 (55%) in r²SCAN+rVV10, 0.35 (39%) in optB88-vdW and 0.16 (18%) in RPBE. On average rev-vdW-DF2 put the 7 from the gas 0.56 eV (77%) too low, the 5 splittings on the surface 0.29 eV (31%) too low and the 3 recombinations 0.28 eV (22%) too high. In rev-vdW-DF2, 29 differences between them of over 0.2 eV (0.87 on average) were 58% off, and 86% had the right sign. So rev-vdW-DF2 missed our pass mark (0.2 eV and 25%, with differences under 50% off and 85% right in sign). RPBE met it. Trends between faces are barely tested. No measured case had a halogen, a precursor or a large ligand, or was on Mo or a silicide.", "Against 9 binding energies of H, O and small molecules on Ru, Rh and Ir, derived from measurements, the mean absolute error was 0.33 eV (29% of the mean size) in rev-vdW-DF2, 0.49 (43%) in r²SCAN+rVV10, 0.33 (29%) in optB88-vdW and 0.29 (25%) in RPBE. In rev-vdW-DF2, all of them were too strong. RPBE's error is mostly that of NH₃ and two alkanes, which it binds too weakly or not at all. In rev-vdW-DF2, 7 differences between them of over 0.2 eV (0.61 on average) were 25% off, and 100% had the right sign. So rev-vdW-DF2 missed our pass mark (0.2 eV and 25%, with differences under 50% off and 85% right in sign). Trends between faces are barely tested. No measured case had a halogen, a precursor or a large ligand, or was on Mo or a compound."], "this_network": {"fragments": 90, "steps": {"with a saddle": 125, "with no saddle on their lowest proposed path": 4, "with an estimated top": 2, "dropped, since a fragment of theirs falls apart by itself": 1}, "layers": 13}, "how_steps_are_given": "Each functional's list is the reaction energy and the barrier (electronic, in eV), and log10 of the rate constant per second at 200, 300 and 400 °C. All are for the bare face, and count from reactants that lie apart, so crowding changes them. A rate is the constant times each reactant's coverage, and a landing's is for one site at its dose's pressure. The bonds and the prefactor are rev-vdW-DF2's, and the prefactor goes with the electronic barrier at 300 °C. The lists of fastest steps rank only scissions, chosen transfers and desorption, and not additions or most other reverse steps, which may be faster.", "cycle": {"simulation": "rev-vdW-DF2's at 400 °C", "outcome": "self-limited growth, off the film's composition, with solid C favoured", "its last cycle's balance for each Pt atom, to two figures, without traces but with side reactions, which an endless supply of gas can make huge": "0.1 Pt2Si(s) + Pt(MeCp)(CH3)3(g) + 0.24 SiHCl3(g) + 0.31 H2(g) → 0.34 Pt3Si(s) + 0.17 Pt(s) + 0.19 MeCpH(g) + 0.8 cyclo[C(CH2)CHCHCHCH](g) + 0.54 C2H4(g) + 1.9 CH4(g) + 0.72 HCl(g)", "route": "One closed route along that cycle's net flows, for one unit of Pt3Si. Others run beside it, so its net reaction needn't be the balance. On balance this route takes up no H2.", "net": {"reaction": "3 Pt(MeCp)(CH3)3(g) + SiHCl3(g) → Pt3Si(s) + 3 cyclo[C(CH2)CHCHCHCH](g) + 2 C2H4(g) + 5 CH4(g) + 3 HCl(g)", "electronic energy, and free energy at 200, 300 and 400 °C with each gas at 1 bar, in eV": {"rev-vdW-DF2": [-0.92, -7.12, -8.27, -9.4], "r²SCAN+rVV10": [-0.39, -6.58, -7.73, -8.87], "optB88-vdW": [-0.85, -7.05, -8.2, -9.33], "RPBE": [-1.94, -8.14, -9.29, -10.42]}, "agreement": "The functionals agree on the sign at 300 °C, where they differ by up to 1.56 eV, or 19% of its mean size.", "by_other_methods": {"about": "Enthalpy at 298 K, partly from measurement. The gases and the solid's free atoms are in each method, in Gaussians, with rev-vdW-DF2's vibrations. The atoms condense by their elements' measured enthalpies of sublimation (CRC Handbook, 2000), and a compound forms from its elements in rev-vdW-DF2. It has no spin–orbit coupling, whose lowering of a heavy atom would put deposition further downhill. No rate or simulation uses it. Against the tabulated enthalpies of 12 reductions of gaseous halides and oxides by H₂, the mean absolute error was 0.46 eV (20% of the mean size) in ωB97M-V, 0.55 (23%) in ωB97M(2) and 0.35 (15%) in CCSD(T). So ωB97M-V missed our pass mark (0.5 eV and 15%). On the 26 reactions by which the slabs' methods were checked, the mean absolute error was 0.72 eV (21% of the mean size) in ωB97M-V, 0.85 (25%) in ωB97M(2) and 0.32 (9.4%) in CCSD(T). On the 3 that burn ligands, the mean absolute error was 1.68 eV (2.7% of the mean size) in ωB97M-V, 1.68 (2.7%) in ωB97M(2) and 0.32 (2.1%) in CCSD(T) (on the 1 that gave a value). No scored case had Rh or Ir.", "enthalpy_at_25_°C_eV": {"CCSD(T)": -1.84, "ωB97M-V": -2.59, "ωB97M(2)": -1.0}}}, "doses": [{"dose": "Pt(MeCp)(CH3)3", "sum": "Pt2Si(s) + 3 Pt(MeCp)(CH3)3(g) → Pt3Si(s) + 2 Pt* + 3 cyclo[C(CH2)CHCHCHCH](g) + 2 C2H4(g) + 2 H2(g) + 3 CH4(g) + 2 CH3*", "steps": [{"step": "Pt(MeCp)(CH3)3(g) → Pt(MeCp)(CH3)3*", "times": "3", "rev-vdW-DF2": [-1.02, 0.0, 3.7, 3.6, 3.6], "r²SCAN+rVV10": [-1.26, 0.0, 3.7, 3.6, 3.6], "optB88-vdW": [-1.12, 0.0, 3.7, 3.6, 3.6], "RPBE": [0.07, 0.07, -3.0, -2.7, -2.4]}, {"step": "Pt(MeCp)(CH3)3* → Pt(MeCp)(CH3)2* + CH3*", "times": "3", "rev-vdW-DF2": [-2.87, 0.6, 6.9, 7.9, 8.7], "r²SCAN+rVV10": [-3.25, 0.65, 6.4, 7.6, 8.4], "optB88-vdW": [-2.82, 0.55, 7.5, 8.4, 9.1], "RPBE": [-2.16, 0.7, 5.8, 7.1, 7.9], "bonds_at_the_saddle": "Pt–C 2.33 Å", "log10_prefactor": 13.2}, {"step": "Pt(MeCp)(CH3)2* → Pt(CH3)2* + (MeCp)*", "times": "3", "rev-vdW-DF2": [-0.61, 0.31, 10.0, 10.5, 10.9], "r²SCAN+rVV10": [-0.74, 0.35, 9.6, 10.2, 10.6], "optB88-vdW": [-0.54, 0.33, 9.8, 10.4, 10.8], "RPBE": [-1.12, 0.32, 9.8, 10.4, 10.8], "bonds_at_the_saddle": "Pt–C 2.76 Å", "log10_prefactor": 13.3}, {"step": "(MeCp)* → cyclo[C(CH2)CHCHCHCH]* + H*", "times": "3", "rev-vdW-DF2": [-0.71, 0.9, 4.9, 6.5, 7.5], "r²SCAN+rVV10": [-0.91, 0.95, 4.4, 6.0, 7.2], "optB88-vdW": [-0.75, 0.8, 6.0, 7.3, 8.3], "RPBE": [-0.6, 0.88, 5.1, 6.6, 7.6], "bonds_at_the_saddle": "C–H 1.79 Å", "log10_prefactor": 14.3}, {"step": "cyclo[C(CH2)CHCHCHCH]* → cyclo[C(CH2)CHCHCHCH](g)", "times": "3", "rev-vdW-DF2": [2.81, 2.81, -10.8, -5.7, -2.2], "r²SCAN+rVV10": [3.29, 3.29, -15.8, -9.9, -5.7], "optB88-vdW": [2.76, 2.76, -10.3, -5.3, -1.8], "RPBE": [1.64, 1.64, 1.7, 4.6, 6.6], "log10_prefactor": 19.0}, {"step": "Pt(CH3)2* → Pt(CH3)* + CH3*", "times": "3", "rev-vdW-DF2": [-0.85, 0.0, 12.8, 12.8, 12.8], "r²SCAN+rVV10": [-0.98, 0.0, 13.0, 13.1, 13.1], "optB88-vdW": [-0.86, 0.0, 13.0, 13.1, 13.0], "RPBE": [-0.94, 0.0, 13.0, 13.0, 13.0], "bonds_at_the_saddle": "Pt–C 3.02 Å", "log10_prefactor": 12.8}, {"step": "3 Pt2Si(s) → 2 Pt3Si(s) + Si*", "times": "1/3", "reaction_energy_eV": {"rev-vdW-DF2": 2.32, "r²SCAN+rVV10": 2.77, "optB88-vdW": 2.38, "RPBE": 2.58}}, {"step": "CH3* → CH2* + H*", "times": "4", "rev-vdW-DF2": [0.87, 1.88, -6.5, -3.2, -0.9], "r²SCAN+rVV10": [0.83, 2.0, -7.8, -4.3, -1.8], "optB88-vdW": [0.9, 1.95, -7.2, -3.8, -1.4], "RPBE": [1.0, 2.07, -8.6, -4.9, -2.3], "bonds_at_the_saddle": "C–H 1.79 Å", "log10_prefactor": 13.3}, {"step": "Pt(CH3)* + H* → Pt* + CH4*", "times": "3", "note": "Its top is the highest of several saddles.", "rev-vdW-DF2": [0.54, 0.85, 4.6, 6.2, 7.3], "r²SCAN+rVV10": [0.78, 0.94, 3.7, 5.4, 6.7], "optB88-vdW": [0.5, 0.91, 3.9, 5.6, 6.8], "RPBE": [0.73, 0.9, 4.1, 5.8, 7.0], "bonds_at_the_saddle": "Pt–C 2.18 Å, C–H 1.55 Å", "log10_prefactor": 13.7}, {"step": "2 CH2* → C2H4*", "times": "2", "rev-vdW-DF2": [-1.33, 0.98, 4.3, 6.1, 7.3], "r²SCAN+rVV10": [-1.36, 1.03, 3.7, 5.6, 6.9], "optB88-vdW": [-1.36, 0.9, 5.1, 6.7, 7.9], "RPBE": [-1.52, 0.82, 5.9, 7.4, 8.4], "bonds_at_the_saddle": "C–C 2.93 Å", "log10_prefactor": 14.6}, {"step": "C2H4* → C2H4(g)", "times": "2", "rev-vdW-DF2": [1.8, 1.8, -1.3, 1.9, 4.1], "r²SCAN+rVV10": [2.14, 2.14, -4.9, -1.1, 1.6], "optB88-vdW": [1.76, 1.76, -0.9, 2.2, 4.4], "RPBE": [1.32, 1.32, 3.8, 6.1, 7.7], "log10_prefactor": 17.7}, {"step": "CH4* → CH4(g)", "times": "3", "rev-vdW-DF2": [0.14, 0.14, 11.6, 11.6, 11.6], "r²SCAN+rVV10": [0.15, 0.15, 11.4, 11.5, 11.5], "optB88-vdW": [0.19, 0.19, 11.1, 11.2, 11.3], "RPBE": [-0.07, 0.0, 13.0, 13.1, 13.1], "log10_prefactor": 12.9}, {"step": "2 H* → H2*", "times": "2", "rev-vdW-DF2": [1.23, 1.66, -3.5, -0.6, 1.4], "r²SCAN+rVV10": [1.59, 1.9, -6.1, -2.7, -0.3], "optB88-vdW": [1.2, 1.7, -4.0, -1.0, 1.1], "RPBE": [1.2, 1.7, -3.9, -0.9, 1.2], "bonds_at_the_saddle": "H–H 0.98 Å", "log10_prefactor": 14.0}, {"step": "H2* → H2(g)", "times": "2", "rev-vdW-DF2": [0.05, 0.05, 11.8, 11.7, 11.6], "r²SCAN+rVV10": [0.05, 0.05, 11.8, 11.8, 11.7], "optB88-vdW": [0.07, 0.07, 11.6, 11.5, 11.5], "RPBE": [-0.01, 0.0, 12.4, 12.3, 12.1], "log10_prefactor": 12.2}, {"step": "Pt* → Pt(s)", "reaction_energy_eV": {"rev-vdW-DF2": -0.51, "r²SCAN+rVV10": -0.51, "optB88-vdW": -0.49, "RPBE": -0.42}}, {"step": "3 Pt(s) + Si* → Pt3Si(s)", "times": "1/3", "reaction_energy_eV": {"rev-vdW-DF2": -2.25, "r²SCAN+rVV10": -2.33, "optB88-vdW": -2.21, "RPBE": -2.26}}]}, {"dose": "SiHCl3", "sum": "2 Pt* + SiHCl3(g) → Pt2Si(s) + HCl(g) + 2 Cl*", "steps": [{"step": "SiHCl3(g) → SiHCl3*", "rev-vdW-DF2": [-0.37, 0.0, 4.8, 4.8, 4.6], "r²SCAN+rVV10": [-0.42, 0.0, 4.8, 4.8, 4.8], "optB88-vdW": [-0.49, 0.0, 4.8, 4.8, 4.8], "RPBE": [0.23, 0.23, -1.1, -0.5, 0.1]}, {"step": "SiHCl3* → SiCl3* + H*", "rev-vdW-DF2": [-1.34, 0.31, 9.5, 9.9, 10.2], "r²SCAN+rVV10": [-1.62, 0.29, 9.6, 10.0, 10.3], "optB88-vdW": [-1.28, 0.38, 8.7, 9.2, 9.7], "RPBE": [-1.25, 0.34, 9.1, 9.6, 10.0], "bonds_at_the_saddle": "Si–H 1.63 Å", "log10_prefactor": 12.6}, {"step": "SiCl3* → SiCl2* + Cl*", "rev-vdW-DF2": [-0.36, 0.37, 8.9, 9.5, 10.0], "r²SCAN+rVV10": [-0.33, 0.48, 7.6, 8.5, 9.1], "optB88-vdW": [-0.31, 0.41, 8.4, 9.1, 9.6], "RPBE": [-0.18, 0.7, 5.3, 6.6, 7.5], "bonds_at_the_saddle": "Si–Cl 2.69 Å", "log10_prefactor": 12.8}, {"step": "SiCl2* → SiCl* + Cl*", "rev-vdW-DF2": [-0.47, 0.37, 9.0, 9.7, 10.1], "r²SCAN+rVV10": [-0.6, 0.35, 9.1, 9.8, 10.2], "optB88-vdW": [-0.43, 0.42, 8.5, 9.2, 9.8], "RPBE": [-0.52, 0.47, 7.9, 8.7, 9.3], "bonds_at_the_saddle": "Si–Cl 3.04 Å", "log10_prefactor": 12.9}, {"step": "SiCl* → Cl* + Si*", "rev-vdW-DF2": [-0.25, 0.35, 8.9, 9.5, 10.0], "r²SCAN+rVV10": [-0.47, 0.43, 8.0, 8.8, 9.3], "optB88-vdW": [-0.22, 0.36, 8.8, 9.4, 9.9], "RPBE": [-0.34, 0.45, 7.8, 8.6, 9.2], "bonds_at_the_saddle": "Si–Cl 2.35 Å", "log10_prefactor": 12.6}, {"step": "Cl* + H* → HCl*", "rev-vdW-DF2": [1.94, 2.08, -8.4, -4.6, -2.0], "r²SCAN+rVV10": [2.29, 2.4, -11.8, -7.4, -4.4], "optB88-vdW": [1.94, 2.12, -8.8, -5.0, -2.3], "RPBE": [1.93, 2.08, -8.4, -4.6, -2.0], "bonds_at_the_saddle": "Cl–H 1.43 Å", "log10_prefactor": 13.7}, {"step": "HCl* → HCl(g)", "rev-vdW-DF2": [0.24, 0.24, 11.8, 12.1, 12.3], "r²SCAN+rVV10": [0.26, 0.26, 11.6, 11.9, 12.1], "optB88-vdW": [0.28, 0.28, 11.3, 11.7, 12.0], "RPBE": [-0.05, 0.0, 13.0, 13.1, 13.1], "log10_prefactor": 14.2}, {"step": "Pt* → Pt(s)", "times": "2", "values": "as above"}, {"step": "2 Pt(s) + Si* → Pt2Si(s)", "reaction_energy_eV": {"rev-vdW-DF2": -2.28, "r²SCAN+rVV10": -2.48, "optB88-vdW": -2.27, "RPBE": -2.37}}]}, {"dose": "H2", "sum": "2 H2(g) + 2 CH3* + 2 Cl* → 2 CH4(g) + 2 HCl(g)", "steps": [{"step": "H2(g) → H2*", "times": "2", "rev-vdW-DF2": [-0.05, 0.0, 5.8, 5.7, 5.7], "r²SCAN+rVV10": [-0.05, 0.0, 5.8, 5.7, 5.7], "optB88-vdW": [-0.07, 0.0, 5.8, 5.7, 5.7], "RPBE": [0.01, 0.01, 5.8, 5.7, 5.7]}, {"step": "H2* → 2 H*", "times": "2", "rev-vdW-DF2": [-1.23, 0.43, 6.1, 6.7, 7.1], "r²SCAN+rVV10": [-1.59, 0.31, 7.4, 7.8, 8.0], "optB88-vdW": [-1.2, 0.5, 5.3, 6.1, 6.6], "RPBE": [-1.2, 0.5, 5.4, 6.1, 6.6], "bonds_at_the_saddle": "H–H 0.98 Å", "log10_prefactor": 10.5}, {"step": "Cl* + H* → HCl*", "times": "2", "values": "as above"}, {"step": "HCl* → HCl(g)", "times": "2", "values": "as above"}, {"step": "Pt(CH3)* + H* → Pt* + CH4*", "times": "2", "values": "as above"}, {"step": "Pt* + CH3* → Pt(CH3)*", "times": "2", "rev-vdW-DF2": [0.53, 0.89, 3.2, 4.8, 6.0], "r²SCAN+rVV10": [0.62, 0.94, 2.7, 4.4, 5.6], "optB88-vdW": [0.53, 0.85, 3.6, 5.2, 6.3], "RPBE": [0.22, 0.68, 5.5, 6.7, 7.6], "bonds_at_the_saddle": "Pt–C 2.85 Å", "log10_prefactor": 12.7}, {"step": "CH4* → CH4(g)", "times": "2", "values": "as above"}]}]}, "competing_reactions": {"fastest_steps_of_each_reactant_and_ligand": {"Pt(MeCp)(CH3)3*": [{"step": "Pt(MeCp)(CH3)3* → Pt(MeCp)(CH3)3(g)", "rev-vdW-DF2": [1.02, 1.02, 8.1, 9.8, 11.0], "r²SCAN+rVV10": [1.26, 1.26, 5.5, 7.7, 9.2], "optB88-vdW": [1.12, 1.12, 7.0, 8.9, 10.2], "RPBE": [-0.07, 0.0, 13.0, 13.1, 13.1], "log10_prefactor": 18.7}, {"step": "Pt(MeCp)(CH3)3* → Pt(MeCp)(CH3)2* + CH3*", "values": "as above"}, {"step": "Pt(MeCp)(CH3)3* → Pt(cyclo[C(CH2)CHCHCHCH])(CH3)3* + H*", "rev-vdW-DF2": [-0.86, 0.85, 5.3, 6.6, 7.5], "r²SCAN+rVV10": [-1.14, 0.82, 5.6, 6.8, 7.7], "optB88-vdW": [-0.8, 0.86, 5.2, 6.5, 7.5], "RPBE": [-0.75, 0.85, 5.3, 6.6, 7.5], "bonds_at_the_saddle": "C–H 1.60 Å", "log10_prefactor": 14.1}], "SiHCl3*": [{"step": "SiHCl3* → SiHCl3(g)", "rev-vdW-DF2": [0.37, 0.37, 12.6, 13.0, 13.1], "r²SCAN+rVV10": [0.42, 0.42, 12.1, 12.6, 13.0], "optB88-vdW": [0.49, 0.49, 11.3, 12.0, 12.5], "RPBE": [-0.23, 0.0, 13.0, 13.1, 13.1], "log10_prefactor": 16.3}, {"step": "SiHCl3* → SiCl3* + H*", "values": "as above"}, {"step": "SiHCl3* → SiHCl2* + Cl*", "rev-vdW-DF2": [-1.38, 0.47, 7.3, 8.2, 8.8], "r²SCAN+rVV10": [-1.63, 0.49, 7.1, 8.0, 8.7], "optB88-vdW": [-1.32, 0.49, 7.1, 8.1, 8.7], "RPBE": [-1.29, 0.69, 5.0, 6.3, 7.2], "bonds_at_the_saddle": "Si–Cl 2.13 Å", "log10_prefactor": 12.4}], "H2*": [{"step": "H2* → H2(g)", "values": "as above"}, {"step": "H2* → 2 H*", "values": "as above"}], "CH3*": [{"step": "CH3* → CH2* + H*", "values": "as above"}, {"step": "CH3* → CH3(g)", "rev-vdW-DF2": [3.03, 3.03, -14.7, -9.3, -5.6], "r²SCAN+rVV10": [3.08, 3.08, -15.2, -9.8, -6.0], "optB88-vdW": [2.99, 2.99, -14.3, -9.0, -5.3], "RPBE": [2.65, 2.65, -10.7, -6.0, -2.8], "log10_prefactor": 17.3}], "(MeCp)*": [{"step": "(MeCp)* → cyclo[C(CH2)CHCHCHCH]* + H*", "values": "as above"}]}, "the_precursor_alone": {"about": "One dose and purge of the precursor on the clean face at 400 °C, in rev-vdW-DF2's simulation.", "gases_given_off_less_taken_up_per_nm2": {"H2(g)": 1.8, "Pt(MeCp)(CH3)3(g)": -1.1, "C2H4(g)": 0.32, "cyclo[C(CH2)CHCHCHCH](g)": 0.027}, "left_on_each_nm2": {"CH3*": 2.5, "cyclo[C(CH)CCHCHCH]*": 1.0, "H*": 0.15}, "one_of_its_routes": "5 PtSi(s) + Pt(MeCp)(CH3)3(g) → Pt6Si5(s) + cyclo[C(CH)CCHCHCH]* + 3/2 H2(g) + 3 CH3*", "steps": [{"step": "Pt(MeCp)(CH3)3(g) → Pt(MeCp)(CH3)3*", "values": "as above"}, {"step": "Pt(MeCp)(CH3)3* → Pt(MeCp)(CH3)2* + CH3*", "values": "as above"}, {"step": "Pt(MeCp)(CH3)2* → Pt(CH3)2* + (MeCp)*", "values": "as above"}, {"step": "(MeCp)* → cyclo[C(CH2)CHCHCHCH]* + H*", "values": "as above"}, {"step": "cyclo[C(CH2)CHCHCHCH]* → cyclo[C(CH2)CCHCHCH]* + H*", "note": "Its top isn't a converged saddle, but is held where a learned potential's was.", "rev-vdW-DF2": [0.45, 1.58, -1.6, 1.1, 3.0], "r²SCAN+rVV10": [0.41, 1.71, -2.9, 0.0, 2.0], "optB88-vdW": [0.43, 1.59, -1.7, 1.0, 2.9], "RPBE": [0.33, 1.34, 1.0, 3.2, 4.8], "log10_prefactor": 15.0}, {"step": "cyclo[C(CH2)CCHCHCH]* → cyclo[C(CH)CCHCHCH]* + H*", "rev-vdW-DF2": [-0.11, 1.32, 0.6, 2.8, 4.4], "r²SCAN+rVV10": [-0.25, 1.38, -0.1, 2.3, 3.9], "optB88-vdW": [-0.16, 1.34, 0.3, 2.6, 4.2], "RPBE": [-0.44, 1.12, 2.7, 4.5, 5.8], "bonds_at_the_saddle": "C–H 1.53 Å", "log10_prefactor": 14.4}, {"step": "Pt(CH3)2* → Pt(CH3)* + CH3*", "values": "as above"}, {"step": "Pt(CH3)* → Pt* + CH3*", "rev-vdW-DF2": [-0.53, 0.36, 8.0, 8.7, 9.1], "r²SCAN+rVV10": [-0.62, 0.33, 8.4, 9.0, 9.4], "optB88-vdW": [-0.53, 0.32, 8.4, 9.0, 9.4], "RPBE": [-0.22, 0.46, 7.0, 7.8, 8.4], "bonds_at_the_saddle": "Pt–C 2.85 Å", "log10_prefactor": 11.8}, {"step": "2 H* → H2*", "times": "3/2", "values": "as above"}, {"step": "H2* → H2(g)", "times": "3/2", "values": "as above"}, {"step": "Pt* → Pt(s)", "values": "as above"}, {"step": "6 PtSi(s) → Pt6Si5(s) + Si*", "reaction_energy_eV": {"rev-vdW-DF2": 0.8, "r²SCAN+rVV10": 0.7, "optB88-vdW": 0.73, "RPBE": 0.7}}, {"step": "Pt(s) + Si* → PtSi(s)", "reaction_energy_eV": {"rev-vdW-DF2": -1.54, "r²SCAN+rVV10": -1.6, "optB88-vdW": -1.52, "RPBE": -1.53}}]}, "by_thermodynamics": {"about": "Each reactant's most favourable overall reaction by itself or with the film, whatever its rate, among the calculated solids and this network's gases, by rev-vdW-DF2's free energy at 300 °C.", "Pt(MeCp)(CH3)3": {"reaction": "PtSi(s) + Pt(MeCp)(CH3)3(g) → Pt2Si(s) + 5 C(s) + 4 CH4(g)", "electronic energy, and free energy at 200, 300 and 400 °C with each gas at 1 bar, in eV": {"rev-vdW-DF2": [-5.59, -7.23, -7.54, -7.83], "r²SCAN+rVV10": [-5.88, -7.52, -7.82, -8.11], "optB88-vdW": [-5.68, -7.32, -7.62, -7.92], "RPBE": [-5.17, -6.81, -7.12, -7.41]}, "agreement": "The functionals agree on the sign at 300 °C, where they differ by up to 0.70 eV, or 9% of its mean size."}, "SiHCl3": {"reaction": "SiHCl3(g) → 1/4 Si(s) + 3/4 SiCl4(g) + 1/2 H2(g)", "electronic energy, and free energy at 200, 300 and 400 °C with each gas at 1 bar, in eV": {"rev-vdW-DF2": [-0.01, -0.08, -0.09, -0.1], "r²SCAN+rVV10": [0.0, -0.07, -0.08, -0.09], "optB88-vdW": [0.0, -0.06, -0.07, -0.09], "RPBE": [0.08, 0.01, 0.0, -0.01]}, "agreement": "The functionals disagree on the sign at 300 °C, where they differ by up to 0.09 eV."}, "H2": "none"}, "decomposition_in_the_gas": {"method": "Single points in Gaussian bases in our DFT code, on PBE0-D3(BJ) structures, for the single steps that a search with the learned potential OrbMol-v2 found likeliest. Saddles have transition-state theory's rates, and bonds that break without one a ceiling, from rejoining at every collision. The rates are for 10 Pa of the vapour in 100 Pa of N2, and are forward ones alone, so less is lost where the products rejoin. Surfaces, chains and routes of several steps aren't counted, and can be far faster. Against 5 measured rates of silanes' and aluminium alkyls' eliminations at high pressure, the rates were off by a mean factor of 18.1 in ωB97M-V, 19.8 in PBE0-D3(BJ) and 86.0 in r²SCAN-D4. As free-energy barriers, in ωB97M-V, 8 differences between them of over 0.2 eV (0.68 on average) were 29% off, and 100% had the right sign. So ωB97M-V missed our pass mark (tenfold, with differences under 50% off and 85% right in sign). No transition metal's rate was checked, nor the slowing at low pressure. These rates aren't in the simulation.", "Pt(MeCp)(CH3)3": {"fastest_at_400_°C": "Pt(MeCp)(CH3)3 → Pt(MeCp)(CH3)2 + CH3", "doubts": ["The total lacks Pt(MeCp)(CH3)3 → Pt(MeCp)(CH2)(CH3) + CH4, which has no rate but may be faster."], "log10 of a ceiling on the calculated channels' forward rate per second at 200, 300 and 400 °C": {"ωB97M-V": [-5.0, -0.8, 2.1], "PBE0-D3(BJ)": [-4.4, -0.4, 2.5], "r²SCAN-D4": [-3.2, 0.7, 3.4], "ωB97M(2)": [-6.5, -2.1, 1.0], "CCSD(T)": [-6.0, -1.7, 1.4]}}, "SiHCl3": {"fastest_at_400_°C": "SiHCl3 → SiCl2 + HCl", "log10 of the calculated channels' forward rate per second at 200, 300 and 400 °C": {"ωB97M-V": [-18.0, -12.5, -8.6], "PBE0-D3(BJ)": [-16.2, -11.0, -7.4], "r²SCAN-D4": [-15.6, -10.5, -7.0], "ωB97M(2)": [-18.8, -13.1, -9.2], "CCSD(T)": [-18.4, -12.8, -8.9]}}, "H2": {"fastest_at_400_°C": "H2 → 2 H", "log10 of a ceiling on the calculated channels' forward rate per second at 200, 300 and 400 °C": {"ωB97M-V": [-39.8, -31.6, -25.8], "PBE0-D3(BJ)": [-38.0, -30.1, -24.5], "r²SCAN-D4": [-39.4, -31.3, -25.6], "ωB97M(2)": [-39.8, -31.6, -25.8], "CCSD(T)": [-40.2, -31.9, -26.1]}}}}, "simulated_growth": {"about": "Simulated every 25 °C. Growth is the metal's atoms a nm² in the last cycle, and counts from 0.15. It's unlimited, as in chemical vapour deposition, if it's over 30 or if a dose of the precursor by itself still deposits over a quarter as much after 200 to 1,900 s of it, on the shared steps, which lack any traps or routes that this cycle's add. That deposit may then still be changing, by tenfold or more. What one reactant deposits otherwise is named at about that share, and etching is a net loss of the metal. Such rates assume an endless supply of gas. Self-limited growth needn't be saturated, since the cycle may clear the residues that stop a reactant by itself. A window is where growth is self-limited, the metal's share of the deposit is within 9 at.% of the film's, the precursor doesn't go on depositing with its residues, and no foreign solid is named. One is named only if it's favoured at the end of every dose (in unlimited growth, of the precursor's), among the elements and the incomplete set of compounds, nearly all binary, that were calculated. The face also has to hold over one atom a nm² of each of its foreign elements, even if only in whole ligands, so a solid may be favoured within a window too. Of several, the one that gains most for each of its atoms is named, though another may be more stable. All four functionals put every checked deposition from a halide, a carbonyl or RuO4 too far uphill, by about half of its enthalpy's mean size, so a lack of growth, or etching, may be false even where they agree.", "doubt": "Any metal from the precursor by itself grows at this compound face's rates, though it would soon cover the face, so such growth may be false. The precursor's carbon has no sink in the model's main runs, so any that stays shuts the face, and limits the growth by assumption. A lack of deposition by the precursor alone, or a window's upper end, is therefore no sign that it's stable. In the other limit, if its carbon can also become graphite with no barrier, which may be too easy, the precursor alone still stops up to 650 °C in rev-vdW-DF2. Other residues, or fragments that don't reach bare C, can still shut the face, so that is no sign of stability either. At 375 °C in rev-vdW-DF2; 375 °C in optB88-vdW, where no growth is given, Pt starts to deposit within 200 more cycles, though perhaps not as the pure film. A functional was run so long at one temperature at most, so growth may start late at others too. Near or below the simulated amounts of Pt*, DFT's layers rebuild the face or react, so their saturation is unsure, and a real face may go on reacting.", "rev-vdW-DF2": {"outcomes": {"50 to 200 °C": "no growth of PtSi", "225 to 375 °C": "no growth of PtSi, with solid C favoured", "400 to 500 °C": "self-limited growth, off the film's composition, with solid C favoured", "525 to 650 °C": "self-limited growth, off the film's composition"}, "°C": [100, 150, 200, 250, 300, 350, 400], "Pt in a cycle": [0, 0, 0, 0, 0, 0.07, 0.48], "Si in a cycle": [0, 0, 0, 0, 0, 0.015, 0.12], "Pt from the precursor alone, with no sink for its carbon": [0, 0, 0, 0, 0, 0.014], "Pt from the precursor alone, if its residues can form solids, and its carbon graphite, with no barrier": [0, 0, 0, 0, 0, 0.014], "still_changing_in_the_last_cycle": "400 °C", "earlier_cycles_that_did_grow_where_the_last_doesn't,_if_ten_or_more": {"375 °C": 39}, "C left in broken ligands by its first dose": [6.1, 6.1, 6.1, 6.1, 6.0, 5.9, 6.2], "at_375_°C_where_the_cycles_give_no_growth": {"left_on_each_nm2": {"Pt*": 8.0, "cyclo[C(CH)CCHCHCH]*": 1.4, "CH3*": 1.1}, "Pt in a cycle, as the mean of the last 20 of 200 more": 0.27, "most_limiting_step": "None was confirmed. Making Cl* + H* → HCl* ten times faster both ways raises the growth a few cycles later from 0.096 to 0.59, the most of 30 tried that pile up no residue, but that gain fades. Over the last 20 of 200 more cycles the mean growth is 0.21 with that haste, and 0.27 without. No other step was followed so long."}}, "r²SCAN+rVV10": {"outcomes": {"50 to 225 °C": "no growth of PtSi", "250 to 275 °C": "no growth of PtSi, with solid SiC favoured", "300 to 475 °C": "no growth of PtSi, with solid C favoured", "500 to 650 °C": "self-limited growth, off the film's composition, with solid C favoured"}, "°C": [100, 150, 200, 250, 300, 350, 400], "Pt in a cycle": [0, 0, 0, 0, 0, 0.0056, 0.026], "Si in a cycle": [0, 0, 0, 0, 0, 0, 0.0059], "Pt from the precursor alone, with no sink for its carbon": [0, 0, 0, 0, 0, 0, 0.011], "Pt from the precursor alone, if its residues can form solids, and its carbon graphite, with no barrier": [0, 0, 0, 0, 0, 0, 0.011], "still_changing_in_the_last_cycle": "450 °C", "C left in broken ligands by its first dose": [6.1, 6.1, 6.1, 6.1, 6.1, 6.1, 6.2], "at_400_°C_where_the_cycles_give_no_growth": {"left_on_each_nm2": {"Cl*": 5.1, "H*": 2.0, "cyclo[C(CH)CCHCHCH]*": 1.8, "CH3*": 1.1}, "most_limiting_step": "None was confirmed. Making MeCpH* → MeCpH(g) ten times faster both ways raises the growth a few cycles later from 0.026 to 0.058, the most of 22 tried that pile up no residue, but that gain fades. Over the last 20 of 200 more cycles the mean growth is 0.023 with that haste, and 0.025 without. No other step was followed so long."}}, "optB88-vdW": {"°C": [100, 150, 200, 250, 300, 350, 400], "Pt in a cycle": [0, 0, 0, 0, 0, 0.04], "Si in a cycle": [0, 0, 0, 0, 0, 0, 0.061], "Pt from the precursor alone, with no sink for its carbon": [0, 0, 0, 0, 0], "Pt from the precursor alone, if its residues can form solids, and its carbon graphite, with no barrier": [0, 0, 0, 0, 0], "still_changing_in_the_last_cycle": "400 and 475 °C", "earlier_cycles_that_did_grow_where_the_last_doesn't,_if_ten_or_more": {"375 °C": 34}, "C left in broken ligands by its first dose": [6.1, 6.1, 6.1, 6.0, 5.8], "at_375_°C_where_the_cycles_give_no_growth": {"Pt in a cycle, as the mean of the last 20 of 200 more": 0.29, "most_limiting_step": "None was confirmed. Making Cl* + H* → HCl* ten times faster both ways raises the growth a few cycles later from 0.055 to 0.32, the most of 5 tried that pile up no residue, but that gain fades. Over the last 20 of 200 more cycles the mean growth is 0.17 with that haste, and 0.29 without. No other step was followed so long."}}, "RPBE": {"outcomes": {"50 to 650 °C": "no growth of PtSi"}, "°C": [100, 150, 200, 250, 300, 350, 400], "Pt in a cycle": [0, 0, 0, 0, 0, 0, 0], "Si in a cycle": [0, 0, 0, 0, 0, 0, 0], "Pt from the precursor alone, with no sink for its carbon": [0, 0, 0, 0, 0, 0, 0], "Pt from the precursor alone, if its residues can form solids, and its carbon graphite, with no barrier": [0, 0, 0, 0, 0, 0, 0], "C left in broken ligands by its first dose": [0, 0, 0, 0, 0, 0, 0], "at_400_°C_where_the_cycles_give_no_growth": {"left_on_each_nm2": {"Cl*": 1.7, "Si*": 0.26, "H*": 0.1}, "most_limiting_step": "Pt(MeCp)(CH3)3* → Pt(MeCp)(CH3)2* + CH3*, in the dose and purge of Pt(MeCp)(CH3)3. Its barrier on the bare face is 0.70 eV. Made ten times faster both ways, it raises the growth a few cycles later from 1.1e-06 to 8.2e-06, the most of 21 tried that pile up no residue. Over the last 20 of 200 more cycles the mean growth is 8.2e-06 with that haste, and 1.1e-06 without."}}, "rev-vdW-DF2, if every adsorbate crowds every other": {"50 to 225 °C": "no growth of PtSi", "250 to 350 °C": "no growth of PtSi, with solid C favoured", "375 to 425 °C": "no growth of PtSi", "450 to 475 °C": "self-limited growth", "500 to 650 °C": "self-limited growth, off the film's composition"}, "rev-vdW-DF2, if a metal atom can join or leave the film with one halogen, as at a kink": {"50 to 200 °C": "no growth of PtSi", "225 to 375 °C": "no growth of PtSi, with solid C favoured", "400 to 500 °C": "self-limited growth, off the film's composition, with solid C favoured", "525 to 650 °C": "self-limited growth, off the film's composition"}}, "one_simulated_cycle": {"about": "Cycle 100 of rev-vdW-DF2's simulation at 400 °C, on each nm². Only the largest amounts are given.", "doses": [{"dose": "Pt(MeCp)(CH3)3", "gases_given_off_less_taken_up": {"H2(g)": 0.73, "Pt(MeCp)(CH3)3(g)": -0.48, "CH4(g)": 0.2, "C2H4(g)": 0.13, "cyclo[C(CH2)CHCHCHCH](g)": 0.031}, "left_after_its_purge": {"Pt*": 13, "Cl*": 4.8, "cyclo[C(CH)CCHCHCH]*": 1.8, "CH3*": 0.98, "H*": 0.093, "cyclo[C(CH)CCCHCH]*": 0.093}, "change_in_solids": {"Pt2Si(s)": -0.25, "Pt3Si(s)": 0.25, "Pt(s)": 0.23}}, {"dose": "SiHCl3", "gases_given_off_less_taken_up": {"H2(g)": 0.16, "C2H4(g)": 0.13, "SiHCl3(g)": -0.12, "CH4(g)": 0.1, "HCl(g)": 0.088}, "left_after_its_purge": {"Pt*": 13, "Cl*": 5.1, "cyclo[C(CH)CCHCHCH]*": 1.7, "CH3*": 0.6, "cyclo[C(CH)CCCHCH]*": 0.16, "CHCHCH*": 0.093}, "change_in_solids": {"Pt(s)": -0.18, "Pt2Si(s)": 0.17, "Pt3Si(s)": -0.055}}, {"dose": "H2", "gases_given_off_less_taken_up": {"H2(g)": -1.0, "CH4(g)": 0.6, "cyclo[C(CH2)CHCHCHCH](g)": 0.35, "HCl(g)": 0.26, "MeCpH(g)": 0.093, "CH3CCH(g)": 0.0055}, "left_after_its_purge": {"Pt*": 13, "Cl*": 4.8, "cyclo[C(CH)CCHCHCH]*": 1.4, "CHCHCH*": 0.087, "H*": 0.084, "cyclo[C(CH)CCCHCH]*": 0.064}, "change_in_solids": {"Pt2Si(s)": 0.027, "Pt3Si(s)": -0.027, "Pt(s)": 0.027}}]}, "simulated_window_up_to_400_°C": {"rev-vdW-DF2": "none", "r²SCAN+rVV10": "none", "optB88-vdW": "none", "RPBE": "none", "agreement": "No functional has one.", "rev-vdW-DF2, if every adsorbate crowds every other": "none", "rev-vdW-DF2, if a metal atom can join or leave the film with one halogen, as at a kink": "none", "self-limited growth, without the window's other conditions": {"rev-vdW-DF2": "400 °C", "r²SCAN+rVV10": "none", "optB88-vdW": "400 °C", "RPBE": "none"}}}